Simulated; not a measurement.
{"formula": "BaMnBr4", "space_group": "I4_1/amd", "property": "magnetocrystalline anisotropy and orbital moments", "method": {"name": "r²SCAN with spin–orbit coupling, in the projected form, by second variation", "program": "dft", "known_error": "On insulators with first-row d³ or high-spin d⁵ ions in our tests, it missed the measured anisotropy by up to 0.35 meV per magnetic atom. On eight of those in the DFT code, second variation missed by up to 0.13 meV, which was half of that crystal's measured value, and gave the wrong sign for one with a tiny anisotropy. r²SCAN has no unique form for spins that can tilt. On 60 random magnets with small cells, in the DFT code but with older PAW data and coarser k-meshes, the spin–orbit part in its multicollinear form, which we trust less, differed from the projected form's by a median of 21%, and had the other sign for 6. In the projected form, second variation came within 10% of self-consistent runs for 56 of the 58 of those that had both."}, "notes": ["The anisotropy is for 0 K, and includes the dipolar energy. We haven't tested the orbital moments against measurements.", "The remaining notes are on the crystal's structure and ground state.", "In our tests on five chlorides and bromides, the gap in r²SCAN with a U was up to 1.5 eV too narrow.", "r²SCAN+U+rVV10 can choose the wrong magnetic order, or give one to a crystal that really has none."], "caution": "Some of these results are doubtful; see the notes after them.", "values": {"anisotropy_constant_MJ_per_m3": -0.092, "anisotropy_energy_meV_per_magnetic_atom": -0.13, "easy_plane_at_right_angles_to": "c", "direction_is_clear_of_the_known_error": false, "orbital_moments_μB": {"spins along c": {"Mn": 0.01}, "spins along a": {"Mn": 0.014}}}, "structure": {"origin_choice": 2, "cell": {"a": 10.17, "c": 8.871}, "sites": [["Ba", "4a", 0, 0.75, 0.125], ["Mn", "4b", 0, 0.25, 0.375], ["Br", "16h", 0, 0.0642, 0.1905]], "relaxed_in": "r²SCAN+U+rVV10 (U = 1.7 eV on Mn)", "starting_structure": "a calculated one from the Alexandria database"}, "ground_state": {"method": "r²SCAN+U+rVV10", "program": "dft", "energy_above_hull_meV_per_atom": 90, "magnetic_order": "antiferromagnetic"}, "notes_on_the_results": {"notes": ["In the calculated order, spins are opposed in all of the Mn–Mn pairs at 5.55 Å. The real crystal's pattern can be another.", "Spin–orbit coupling is added to the collinear state by second variation. In r²SCAN the spin moments within atomic spheres are Mn ±4.36, Br ±0.03 μB. This calculation leaves out the U, so its moments and gap differ from the ground state's. Without spin–orbit coupling, and on a rough k-mesh, the gap is about 3.9 eV.", "The spins come out lying in the plane at right angles to c. Along c they cost 0.132 meV per magnetic atom more, so K = −0.092 MJ/m³, to within about 0.001 from the k-points and their smearing. In our tests on insulators semilocal functionals have missed by as much as this K, so which direction is easiest is in some doubt.", "In meV per magnetic atom, the energy along a less that along c is made of −0.140 from spin–orbit coupling in second variation and +0.008 from the dipolar fields between the atoms (without a sample's shape). Half the change in each element's spin–orbit energy is Ba −0.001, Mn −0.073, Br −0.065. That splits what two elements cause together equally between them, and would add up to the first part if second order were exact.", "Orbital moments are means over a site's atoms, projected on orthogonalised (Löwdin) atomic orbitals, in second variation, and positive where parallel to the atom's spin.", "The dipolar part is summed over the spin density of the run without spin–orbit coupling. It leaves out each atom's field on itself, taking an atom to be all the points that lie nearest to it. With touching spheres as the atoms, it would be +0.005 meV per magnetic atom, in place of +0.008.", "In its projected form, r²SCAN sees the spin density only along the direction that is being tested, so a tilt of the spins away from that direction has no exchange field.", "The finest k-mesh has 216 points, with a smearing of 0.05 eV. The directions are compared by their free energies at that smearing. The PAW data and the cutoff, of 528 eV, are the defaults of the DFT code."]}, "run_times": {"this_property": ["r²SCAN single point (12 atoms, 3×3×3 k-mesh, spin-polarised): 21 s on 4 vCPUs (Intel Xeon).", "NumPy and SciPy, dipolar sum over the spin density: 21 s on 4 vCPUs (Intel Xeon).", "r²SCAN single point with force-theorem magnetic anisotropy, continued from the converged state (12 atoms, 3×3×3 k-mesh, 6×6×6 k-mesh for the non-self-consistent bands, spin-polarised): 2.0 min on 4 vCPUs (Intel Xeon).", "Together these used 11 vCPU-minutes."]}}